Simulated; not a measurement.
{"formula": "Mg6PdAg5", "space_group": "P2/m", "property": "electric field gradients and quadrupole couplings", "method": {"name": "r²SCAN", "program": "dft", "known_error": "In our tests on 74 crystals, 83 quadrupole couplings of various elements lay typically 10% from the measured ones, and within 25% four times in five, though small ones can be far off."}, "notes": ["The gradients are for atoms at rest. Vzz is the tensor's principal value of largest size. A coupling is the size of eQVzz/h, for the isotope's tabulated quadrupole moment Q (Stone, IAEA, INDC(NDS)-0833, 2021). A site's number counts its element's sites in the structure's order."], "caution": "Some of these results are doubtful; see the notes after them.", "structure": {"cell": {"a": 4.614, "b": 6.61, "c": 7.301, "beta": 108.2}, "sites": [["Mg", "2i", 0, 0.241, 0], ["Mg", "4o", 0.3381, 0.2454, 0.6755], ["Pd", "1d", 0.5, 0, 0], ["Ag", "1e", 0.5, 0.5, 0], ["Ag", "2m", 0.1682, 0, 0.3371], ["Ag", "2n", 0.1684, 0.5, 0.3377]], "relaxed_in": "r²SCAN", "starting_structure": "a calculated one from the Alexandria database"}, "values": {"sites": {"Mg1": {"Vzz_1e21_V_per_m2": -0.36, "asymmetry": 0.57, "Vzz_axis": "along a", "isotope": "25Mg", "quadrupole_coupling_size_MHz": 1.75, "highest_NQR_line_MHz": 0.498}, "Mg2": {"Vzz_1e21_V_per_m2": -0.25, "asymmetry": 0.27, "Vzz_axis": "along its bonds to Ag and Pd", "isotope": "25Mg", "quadrupole_coupling_size_MHz": 1.22, "highest_NQR_line_MHz": 0.359}, "Pd": {"Vzz_1e21_V_per_m2": null}, "Ag1": {"Vzz_1e21_V_per_m2": null}, "Ag2": {"Vzz_1e21_V_per_m2": 1.32, "asymmetry": 0.17}, "Ag3": {"Vzz_1e21_V_per_m2": null}}}, "ground_state": {"method": "r²SCAN", "program": "dft", "energy_above_hull_meV_per_atom": 1, "magnetic_order": "none"}, "notes_on_the_results": {"notes": ["In 10²¹ V/m², Vzz comes out as +0.33 (asymmetry 0.02) at Pd, −1.55 (asymmetry 0.07) at Ag1 and +0.63 (asymmetry 0.23) at Ag3. That isn't given as a value, since it changes much with the k-points.", "At Mg1, a coarser mesh of k-points changes the gradient by 6%.", "At Mg2, a coarser mesh of k-points changes the gradient by 9%.", "At Ag2, a coarser mesh of k-points may change the gradient by up to a quarter, or by 0.04 × 10²¹ V/m² where it is small.", "The remaining notes are on the crystal's structure and ground state.", "The crystal's structure is within 0.1 Å of space group Cmmm."]}, "run_times": {"this_property": ["r²SCAN single point with electric field gradients, 2 runs (12 atoms): 14 s (440 k-points) and 23 s (900 k-points) on 16 vCPUs (AMD EPYC)."]}}